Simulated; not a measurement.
{"formula": "C14H11NO3S", "space_group": "P-1", "property": "spin–orbit splittings at the band edges", "method": {"name": "r²SCAN with spin–orbit coupling", "program": "dft", "known_error": "In our tests on 11 semiconductors with no atom heavier than tellurium, r²SCAN's split-off energies were typically 5% under the measured ones (in Carrier and Wei, arXiv:cond-mat/0403409), while its gaps are usually too narrow, and its spin splittings have had only one test against measurement (Sakano et al., arXiv:1205.3005)."}, "notes": ["The bands, and so the gap, were made self-consistent with spin–orbit coupling, with no atom moved.", "The crystal has an inversion, which with time reversal keeps every level twofold, so no band's spins are split.", "Coordinates of k are in the reciprocal axes of the conventional cell.", "The remaining notes are on the crystal's structure and ground state.", "In a crystal of molecules, the gap in r²SCAN+rVV10 was typically 35 to 45% narrower than by G₀W₀ in our tests."], "structure": {"cell": {"a": 6.591, "b": 7.912, "c": 11.845, "alpha": 78.74, "beta": 75.22, "gamma": 85.71}, "sites": [["C", "2i", 0.0183, 0.1664, 0.3716], ["C", "2i", 0.0226, 0.1121, 0.7279], ["C", "2i", 0.1571, 0.9054, 0.3096], ["C", "2i", 0.1663, 0.8513, 0.6619], ["C", "2i", 0.1811, 0.0453, 0.3606], ["C", "2i", 0.1822, 0.6011, 0.5794], ["C", "2i", 0.188, 0.9906, 0.7116], ["C", "2i", 0.2942, 0.491, 0.813], ["C", "2i", 0.3204, 0.7114, 0.6222], ["C", "2i", 0.3486, 0.7515, 0.0093], ["C", "2i", 0.3984, 0.3816, 0.8957], ["C", "2i", 0.3913, 0.6281, 0.1037], ["C", "2i", 0.4334, 0.6069, 0.7107], ["C", "2i", 0.4734, 0.1664, 0.0604], ["H", "2i", 0.0367, 0.2225, 0.7668], ["H", "2i", 0.1066, 0.3547, 0.4611], ["H", "2i", 0.194, 0.7794, 0.9933], ["H", "2i", 0.2816, 0.8073, 0.3003], ["H", "2i", 0.272, 0.5485, 0.1677], ["H", "2i", 0.3167, 0.0543, 0.395], ["H", "2i", 0.3323, 1.0085, 0.7355], ["H", "2i", 0.4597, 0.064, 0.1366], ["H", "2i", 0.4454, 0.4743, 0.3368], ["H", "2i", 0.4422, 0.3059, 0.5137], ["H", "2i", 0.4836, 0.3068, 0.2555], ["O", "2i", 0.1045, 0.4868, 0.8228], ["O", "2i", 0.2414, 0.4669, 0.5407], ["O", "2i", 0.4705, 0.7878, 0.518], ["N", "2i", 0.0035, 0.3163, 0.42], ["S", "2i", 0.2541, 0.2391, 0.0133]], "relaxed_in": "r²SCAN+rVV10", "starting_structure": "a measured one from the Crystallography Open Database"}, "values": {"r²SCAN_gap_without_the_coupling_eV": 2.61, "r²SCAN_gap_with_the_coupling_eV": 2.61, "valence_top_at": "near k = (0.17, −0.42, 0.17)", "conduction_bottom_at": "near k = (0.17, 0.21, 0.21)", "valence_spin_splitting_meV": 0, "valence_spin_splitting_coefficient_α_eV_Å": 0, "conduction_spin_splitting_meV": 0, "conduction_spin_splitting_coefficient_α_eV_Å": 0}, "ground_state": {"method": "r²SCAN+rVV10", "program": "dft", "energy_above_hull_meV_per_atom": 218, "magnetic_order": "none"}, "notes_on_the_results": {"notes": ["Without the coupling, neither edge is a threefold level that lies clear of the other bands, so no split-off energy is given."]}, "run_times": {"this_property": ["r²SCAN single point, 2 runs (60 atoms): 12 s (18 k-points) and 30 s (72 k-points) on 16 vCPUs (Intel Xeon).", "r²SCAN single point with band energies, 3 runs (60 atoms, 18 k-points): from 19 s (bands at 30 k-points) to 53 s (bands at 108 k-points) on 16 vCPUs (Intel Xeon), summing to 95 s.", "r²SCAN+SOC single point with band energies (60 atoms, 18 k-points, with a search for the band edges over many further k-points): 51 s on 16 vCPUs (Intel Xeon).", "Together these used 50 vCPU-minutes."]}}